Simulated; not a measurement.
{"formula": "Ta5Fe4P4", "space_group": "I4/m", "property": "orbital make-up of the electronic states", "method": {"name": "r²SCAN, with Löwdin's projections of the states", "program": "our DFT code", "known_error": "In our tests on 61 crystals, our DFT code and VASP agreed within 0.05 eV on a centre and 1 point on a share nine times in ten, but another choice of orbitals often changes a share by 10 to 60% of itself, and typically moves a centre by 0.1 eV, or by 0.3 for an early metal's d and 0.7 for a metal's p."}, "notes": ["Our DFT code projects the states on free atoms' orbitals, made orthogonal by Löwdin's method, and our own script averages over energy, so counts and shares are approximate.", "A shell's centre is the mean energy of the middle 80% of its filled states, over all its element's atoms, and its marks are the means around their 10% and 90% points. Its count includes its share of the bonds, so a formally empty shell has one too.", "Energies are from the Fermi level, and states are counted down to −12 eV, or −17 for Ta 5d and P 3p. A shell may have gaps between its marks, so its centre is a mean and needn't be a level. Weight in a distant band can pull a mark far out, and the centre too.", "Densities of states are of both spins, and are converged to about 5%, except beside narrow peaks and in dips. Those at the Fermi level are averaged over about 0.1 eV, so beside a steep edge they take in its tail.", "The rest of the states lies in shells that aren't named, such as most elements' outer s, or in no orbital, as between the atoms. Most metals' empty p shells aren't projected on, so their neighbours' counts and shares take in part of that weight.", "These states are calculated without spin–orbit coupling, which would split Ta 5d.", "The remaining notes are on the crystal's structure and ground state.", "r²SCAN puts the magnetic metals Cr, Fe and Co too low in energy beside many of their compounds, so one that has been made can seem unstable, most of all where that element is among its competing phases.", "r²SCAN can give a metal moments that are too large, or that the real one lacks, and can choose the wrong order."], "structure": {"cell": {"a": 9.993, "c": 3.492}, "sites": [["Ta", "2a", 0, 0, 0], ["Ta", "8h", 0.3032, 0.3685, 0], ["Fe", "8h", 0.1046, 0.5819, 0], ["P", "8h", 0.0556, 0.2544, 0]], "relaxed_in": "r²SCAN", "starting_structure": "a guess, made by putting other elements into another crystal's structure, and relaxing or resizing it with learned potentials"}, "values": {"filled_shells": {"Ta 5d": {"electrons_per_atom": 4.2, "centre_eV": -3.36, "lower_mark_eV": -8.0, "upper_mark_eV": -0.9}, "Fe 3d": {"electrons_per_atom": 6.8, "centre_eV": -2.68, "lower_mark_eV": -5.2, "upper_mark_eV": -0.7}, "P 3p": {"electrons_per_atom": 3.7, "centre_eV": -5.87, "lower_mark_eV": -7.9, "upper_mark_eV": -2.9}}, "states_at_the_fermi_level_per_eV_per_atom": 0.48, "mean_states_per_eV_per_atom_in_ranges_from_the_fermi_level": {"−1.5 to 0 eV": 0.61, "−0.3 to 0 eV": 0.6, "0 to 0.3 eV": 0.37, "0 to 1.5 eV": 0.61}, "shares_at_the_fermi_level_percent": {"Fe 3d": 58, "Ta 5d": 32, "P 3p": 4, "the rest": 6}, "states_at_the_fermi_level_per_eV_per_atom_of_its_element": {"Ta 5d": 0.4, "Fe 3d": 0.9, "P 3p": 0.066}}, "ground_state": {"method": "r²SCAN", "program": "our DFT code", "energy_above_hull_meV_per_atom": 29, "magnetic_order": "antiferromagnetic"}, "notes_on_the_results": {"notes": ["Within 1.5 eV of the Fermi level the density of states, per eV and atom and averaged over about 0.1 eV, is highest (0.75) at the upper end of that range. Within 1.5 eV of the Fermi level it is lowest (0.32) at +0.15 eV."]}, "run_times": {"this_property": ["Our DFT code, r²SCAN single point with density of states (26 atoms, 160 k-points, 931-point k-mesh for the density of states, spin-polarised): 4.0 min on 16 vCPUs (Intel Xeon)."]}}